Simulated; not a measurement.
{"formula": "Cs3Re2OF10", "space_group": "I4/mmm", "property": "refractive index and optical absorption", "method": {"name": "r²SCAN by independent particles, moved to HSE06's gap, without excitons, local fields, phonons or spin–orbit coupling", "program": "dft", "known_error": "We have no test on magnets, and in our tests on 54 other crystals with direct gaps over 1.2 eV, it missed the refractive index measured below the gap by 3% on average."}, "notes": ["Spin–orbit coupling, which is left out, may change the gap and this spectrum.", "The onsets share the error of HSE06's gap. In our one test on a magnet of a 4d or 5d metal HSE06's gap was about 2 eV wider than the measured one, and in 44 magnetic insulators of 3d metals it missed by 0.7 eV on average.", "The remaining notes are on the crystal's structure and ground state.", "The magnetic orders were compared without spin–orbit coupling, which is strong on Re, and can change which is lowest.", "r²SCAN can choose the wrong magnetic order, or give one to a crystal that really has none."], "caution": "Some of these results are doubtful; see the notes after them.", "structure": {"cell": {"a": 6.274, "c": 16.851}, "sites": [["Cs", "2a", 0, 0, 0], ["Cs", "4d", 0, 0.5, 0.25], ["Re", "4e", 0, 0, 0.3912], ["O", "2b", 0, 0, 0.5], ["F", "4e", 0, 0, 0.2745], ["F", "16m", 0.2191, 0.2191, 0.3836]], "relaxed_in": "r²SCAN", "starting_structure": "a guess, made by putting other elements into another crystal's structure, and relaxing or resizing it with learned potentials"}, "values": {"refractive_index_at_long_wavelengths": 1.68, "electronic_permittivity": 2.84, "refractive_index_at_589_nm": 1.8, "refractive_index_at_589_nm_by_polarisation": {"across c": 1.54, "along c": 2.23}, "birefringence_at_long_wavelengths": 0.451, "birefringence_at_589_nm": 0.697, "abbe_number": null, "onset_of_direct_absorption_at_1_per_μm_eV": 3.07, "onset_above_band_gap_eV": 1.28, "onset_of_direct_absorption_at_10_per_μm_eV": 3.1, "direct_absorption_at_589_nm_per_μm": 0, "efficiency_of_an_ideal_solar_cell_0.5_μm_thick_by_direct_absorption_percent": 2.2}, "ground_state": {"method": "r²SCAN", "program": "dft", "energy_above_hull_meV_per_atom": 3, "magnetic_order": "antiferromagnetic", "kind_of_order_is_decided_in_this_method": false}, "notes_on_the_results": {"notes": ["Every transition is moved up by 1.20 eV, which makes the least direct gap 1.80 eV, as in HSE06. That is also its band gap.", "The transition across r²SCAN's least direct gap is forbidden or nearly so: its Kane energy 2|p|²/m is under 0.01 eV. No transition at that point up to 3.0 eV higher has a mean Kane energy of 1 eV.", "Direct absorption that is under 1 per μm, but can still matter in a thick piece, begins at the least direct gap of 1.80 eV.", "Some polarisation reaches 1 per μm at 3.06 eV, and each has done so by 3.34 eV. But they don't all reach it at once until 7.14 eV. By axis, it is first reached at 3.33 eV across c and 3.06 eV along c.", "Up to 9 eV, the mean ε₂, smoothed by 0.1 eV, has 6 peaks, of which the lowest in energy and the most prominent are 4.9 at 3.2 eV, 3.7 at 3.6 eV, 0.89 at 6.4 eV and 1.9 at 7.9 eV.", "The mean index rises by 0.1414 from 656 to 486 nm, for an Abbe number of 5.7, which doesn't count, since the crystal absorbs at or near those wavelengths.", "Sunlight (AM1.5G) offers 19.8 mA/cm² above the band gap of 1.80 eV, of which a film 500 nm thick on a mirror, with no reflection at its front, absorbs 1.6. With only the radiative loss of a perfect absorber with that gap, a film's efficiency would be 2.2%. That is as uncertain as the absorption near the edge.", "The shift exceeds the gap that it corrects, so the strength of the absorption near the edge is uncertain. Where that absorption is strong, the index is uncertain too, even at long wavelengths. In a magnet one shift for all transitions is crude, and those within an ion's own shell, which colour many such crystals, are missing. Its magnetic order, with its orbitals, has less symmetry than the given structure, and so adds to any difference between polarisations. Domains, or warmth, would average that part out. If p, d or f levels of Re form a band edge, spin–orbit coupling mixes them, which can brighten a weak or forbidden transition, though not one that parity forbids, and can shrink the spread between polarisations.", "The remaining notes are on the crystal's structure and ground state.", "The magnetic order is undecided, since the lowest states are too close to rank with confidence.", "A distortion to a lower symmetry shifts atoms by up to 0.05 Å, which is averaged out in the structure that is given.", "Without a U, the gap in r²SCAN of a compound with moments on an open d shell can be several times too narrow."]}, "run_times": {"this_property": ["HSE06 single point with band energies (32 atoms, 3×3×3 k-mesh, bands at 5 k-points, spin-polarised): 80 s on 32 vCPUs (Intel Xeon).", "r²SCAN single point with independent-particle optics (32 atoms, 72 k-points, 36-point k-mesh for the optics, 279 bands, k·p interpolation between the k-points, spin-polarised): 3.8 min on 16 vCPUs (Intel Xeon).", "r²SCAN single point with independent-particle optics (32 atoms, 72 k-points, 1 k-point for the optics, 65 empty bands, spin-polarised): 69 s on 16 vCPUs (Intel Xeon).", "Together these used 2.0 vCPU-hours."]}}